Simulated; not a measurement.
{"reaction": "[Co(H₂O)₆]³⁺ + F⁻ ⇌ [CoF(H₂O)₅]²⁺ + H₂O", "what": "Binding of F⁻, to give Co(III) with 1 × fluoride, at a net charge of +2", "ligand": {"name": "fluoride", "as_a_neutral_molecule": "HF", "SMILES_without_its_movable_protons,_and_with_its_donors_numbered": "[F-:1]"}, "about": "An equilibrium in water at 25 °C and infinite dilution, of the sort that decides what wet etches, cleans and polishes dissolve and keep in solution. A complex here has one central atom, and is given in its lowest form found, with whatever number of bound waters that has. Ions and ligands are crossed to fill series, so many of these species would really precipitate, polymerise or react further, or form too slowly to be seen, and none of that is considered.", "series": ["Binding of F⁻, to give M(III) with 1 × fluoride, at a net charge of +2", "Binding of L, with a charge of −1, to give Co(III) with 1 × L, at a net charge of +2", "Binding of F⁻, to give Co(III) with n × fluoride, at a net charge of +3 − n"], "method": {"solvent": "There are two models of the water, both inside a continuum. The fuller one gives each solute 12 explicit outer waters, beyond any that are bound to its centre. The other has no outer waters. The continuum has no hydrogen bonds, and hydrates small or highly charged ions too weakly, so without outer waters a reaction that neutralises charge is often too favourable by many powers of ten.", "structures": "The learned potential OrbMol-v2, with a cheap continuum and corrections from DFT, searched the number of bound waters, the donors, the protons' places, the shape and the conformation. The lowest forms were then relaxed in B3LYP-D4 by PySCF, in C-PCM water with SMD's radii, with def2-SVP on H to F, def2-TZVP on heavier atoms (less the main groups' f functions), and diffuse functions on N, chalcogens and halogens. They were ranked by their free energy in ωB97M-V, the main method, less 8 kJ/mol for each bound water, which is our estimate of its gain from outer waters. The lowest was given outer waters, as were any close second and any likely form with one or two more bound waters, which may last only among outer ones. The lowest of those was then taken, by that method and the potential's vibrations, or by DFT's own where those were in doubt. It's used in every method. The model with no outer waters uses the form from which that cluster was begun, which needn't be its own lowest. Except under its clusters, a species is described below as it is with no outer waters.", "outer_waters": "The learned potential searched about 250 arrangements of the outer waters on that form, and B3LYP-D4 relaxed the whole of the likeliest cluster in which the solute keeps its protons and ligands. Its vibrations are from one-sided differences of DFT's forces, less the potential's estimate of their anharmonic error. A solute X has the chemical potential of X(H₂O)₁₂, less that of (H₂O)₁₂ at a twelfth of the liquid's concentration. One minimum so stands for the liquid's many arrangements. Bound waters may come off as it relaxes, which leaves more than 12 outer ones, and those further ones are subtracted at water's own chemical potential. The solute's conformation isn't searched again among the waters, so it may keep an inner hydrogen bond that they would really open. A free ligand, or an ion with only water's ligands, usually has the mean of two or three independent searches. Any CCSD(T) value with outer waters is ωB97M-V's, plus what CCSD(T) changes in the reaction without them, in which each proton is for this counted as H₃O⁺ less H₂O. There is none if a species has another form among the waters.", "free_energies": "All methods share the terms for nuclear motion: a rigid rotor with B3LYP-D4's unscaled harmonic vibrations, from differences of its forces, with Grimme's free-rotor entropy for modes under about 100 cm⁻¹. Small imaginary wavenumbers, which waters' nearly free turns often give, count as real. The terms include the spin's multiplicity and the symmetry number, which for a complex and its clusters is that of its donors on the nearest ideal polyhedron, halved if it's chiral and its ligand isn't. A linear complex has the whole molecule's, if that is larger. Other forms, conformers and orbital degeneracy aren't counted. Solutes are at 1 mol/L, and water is the pure liquid.", "stand_ins": "So it searched again, with a closed-shell element standing in for the centre, for the forms of [CoF(H₂O)₅]²⁺. DFT relaxed both results with the real element, and the second was taken if it was clearly lower or a new form.", "energies": "Final energies are single points by PySCF, in the def2-TZVPD basis with density fitting, in SMD's continuum of water at 25 °C, with SMD18's radii for Br and I and at least 2 Å for each metal. Elements past Kr have def2's scalar-relativistic core potentials, and there is no other relativity, no spin–orbit coupling and no counterpoise correction. The second continuum is C-PCM, with 1.2 times the van der Waals radii (1.32 Å for H, and at least 2.4 Å for metals) and no surface tensions. The values in a vacuum are on the same structures. There most ions with two or more negative charges don't bind their last electrons, which only the basis holds in. CCSD(T) is a composite estimate of its basis limit in a vacuum, with ωB97M-V's solvation energy added: Hartree–Fock in quadruple zeta, MP2's correlation extrapolated from triple and quadruple zeta (both by PySCF), and Psi4's DLPNO-CCSD(T) less its local MP2 in triple zeta, with its normal cut-offs, but for a tight one on pairs and looser ones on triples. The bases are jun-cc-pV(n+d)Z for H, B to F and Al to Cl, cc-pwCVnZ for the d block, and aug-cc-pwCVnZ less its highest diffuse shell for the heavier p block, with core potentials from Cu on. The d block's outer cores and the heavier p block's d shells are correlated, and other cores are frozen. On 14 small reactions of ours, the local approximation was 0.014 eV (0.6% of their mean size) from canonical CCSD(T) on average, and at most 0.04 eV (3%), and bound every complex a little too weakly.", "water": "With outer waters, a water molecule's chemical potential is the step from (H₂O)₁₂ to (H₂O)₁₃, by the means of about 16 searches of each. Without them, it's that of one molecule in the continuum, at 55.34 mol/L.", "properties": "Charges, spins and Wiberg's bond orders are of ωB97M-V's orbitals in SMD, in intrinsic atomic orbitals that are built on the free atoms' Hartree–Fock orbitals. The frontier levels are that calculation's too, where the lowest empty one is often a diffuse state, and the dipole is about the centre of mass.", "tests": "Of 464 species that were searched again with twice the starts, 13 came out over 14 kJ/mol lower with outer waters, which is 2.5 powers of ten in a constant, and 13 as much higher. The largest fall was 25 kJ/mol. Of 925 searches of outer waters on ions that had several, 1 ended over 25 kJ/mol above their middle one, or the lower of two. Such a stray is left out, but wouldn't be noticed in a complex with a ligand, which nearly always has only one. In 189 reactions with no outer waters, ωB97M-V/def2-QZVPPD was 2.9 kJ/mol from the main method on average (4.2% of their free energies' mean size). In 189 reactions with no outer waters, ωB97M-V by Psi4 was 0.9 kJ/mol from the main method on average (1.3% of their free energies' mean size).", "runs": "The runs below include those on rival forms, whose warnings needn't apply to the forms that are used."}, "results": [{"model": "with 12 outer waters", "equation": "[Co(H₂O)₆]³⁺ + F⁻ ⇌ [CoF(H₂O)₅]²⁺ + H₂O", "known_error": "Against 553 binding constants that were measured, or follow from measured constants, ωB97M-V's values with 12 outer waters were 2.5 powers of ten off on average (50% of their mean size), with a mean error of +1.8. The other methods' average misses were: PBE0-D3(BJ) 3.3, r²SCAN-D4 2.9, CCSD(T) 2.5 (on 131). Between like-charged cases that differ only in the ion or the ligand, the 2741 changes were off by 67% of their measured mean size, and 92% of the 1754 of a power of ten or more had the right sign. Within one oxidation state, the 2708 changes were off by 67% of their measured mean size, and 92% of the 1736 of a power of ten or more had the right sign. The check of ωB97M-V, whose marks were 2 powers of ten, 50% and 85%, was missed. For the 270 with a ligand that we class, like this one, as binding by one donor, the mean error was +0.3, with a standard deviation of 1.9. For the 51 with this case's charges, the mean error was +0.3, with a standard deviation of 2.1. For the 2 with this ion, the mean error was +4.0. For the 44 with this ligand, the mean error was +0.1, with a standard deviation of 1.5.", "scatter": "Independent searches of one solute's outer waters scatter by about 6 kJ/mol, which here is a standard deviation of about 1.3 in the value.", "log₁₀ K of binding": {"ωB97M-V": 4.8, "PBE0-D3(BJ)": 4.6, "r²SCAN-D4": 5.2, "CCSD(T)": 7.4}, "agreement": "The 4 methods agree in sign, and span 2.8, or 58% of ωB97M-V's value. They share the structures and the model of the water, whose errors aren't in that spread."}, {"model": "with no outer waters", "equation": "[Co(H₂O)₆]³⁺ + F⁻ ⇌ [CoF(H₂O)₅]²⁺ + H₂O", "known_error": "Against 553 binding constants that were measured, or follow from measured constants, ωB97M-V's values with no outer waters were 9.3 powers of ten off on average (185% of their mean size), with a mean error of +9.3. The other methods' average misses were: PBE0-D3(BJ) 10.0, r²SCAN-D4 10.1, LC-ωPBE-D3(BJ) 10.4, CCSD(T) 9.1 (on 188). Between like-charged cases that differ only in the ion or the ligand, the 2741 changes were off by 121% of their measured mean size, and 93% of the 1754 of a power of ten or more had the right sign. Within one oxidation state, the 2708 changes were off by 120% of their measured mean size, and 93% of the 1736 of a power of ten or more had the right sign. The check of ωB97M-V, whose marks were 2 powers of ten, 50% and 85%, was missed. For the 270 with a ligand that we class, like this one, as binding by one donor, the mean error was +6.9, with a standard deviation of 5.1. For the 51 with this case's charges, the mean error was +10.5, with a standard deviation of 5.4. For the 2 with this ion, the mean error was +27.5. For the 44 with this ligand, the mean error was +14.4, with a standard deviation of 3.7.", "log₁₀ K of binding": {"ωB97M-V": 22.7, "PBE0-D3(BJ)": 22.7, "r²SCAN-D4": 24.1, "LC-ωPBE-D3(BJ)": 21.7, "CCSD(T)": 25.4}, "agreement": "The 5 methods agree in sign, and span 3.7, or 16% of ωB97M-V's value. They share the structures and the model of the water, whose errors aren't in that spread.", "in_another_continuum": {"ωB97M-V in C-PCM": 30.1}}], "free_energy's_parts_kJ_per_mol": {"ωB97M-V energy in a vacuum": -1494.7, "ωB97M-V SMD solvation": 1377.4, "B3LYP-D4 nuclear motion, with spin and symmetry": -12.2, "total with no outer waters": -129.5, "ωB97M-V change to the model with outer waters": 102.3, "total with 12 outer waters": -27.1}, "species": [{"species": "[Co(H₂O)₆]³⁺", "spin": "singlet", "spins_tried": ["singlet", "quintet"], "coordination_number": 6, "shape": "octahedral", "bonds_to_the_centre": [{"donor": "H₂O", "B3LYP-D4_lengths_Å": [1.91, 1.91, 1.911, 1.911, 1.911, 1.911], "ωB97M-V_bond_orders": [0.37, 0.37, 0.37, 0.37, 0.37, 0.36]}], "ωB97M-V_charges_e": {"Co": 1.54, "H₂O, on average": 0.24}, "most_positive_proton": {"on": "O", "ωB97M-V_charge_e": 0.46, "B3LYP-D4_bond_length_Å": 0.976}, "ωB97M-V_levels_eV": {"highest filled": -13.419, "lowest empty": -1.628}, "ωB97M-V_dipole_D": 0.04, "ωB97M-V_SMD_solvation_energy_kJ_per_mol": -2060.3, "CCSD_T1_diagnostic": 0.0243, "B3LYP-D4_zero_point_energy_kJ_per_mol": 414.8, "B3LYP-D4_symmetric_stretch_of_the_bonds_to_the_centre_cm⁻¹": 479, "symmetry_number": 24, "searched": {"relaxations by the learned potential": 660, "constitutions ranked by DFT": 13, "forms that DFT began to relax": 17}, "other_forms": [{"form": "[Co(H₂O)₆]³⁺", "spin": "quintet", "shape": "octahedral", "donors": {"H₂O": 6}, "free_energy_above_it_with_no_outer_waters_kJ_per_mol": {"ωB97M-V": 48.0, "PBE0-D3(BJ)": 7.3, "r²SCAN-D4": 40.2, "LC-ωPBE-D3(BJ)": 44.9}}], "its_clusters_with_outer_waters": [{"hydrogen_bonds_given_to_the_outer_waters": 12, "hydrogen_bonds_taken_from_them": 1, "ωB97M-V_charge_on_them_e": 1.0, "B3LYP-D4_bonds_to_the_centre_Å": {"H₂O": [1.903, 1.908, 1.917, 1.922, 1.932, 1.935]}, "ωB97M-V_chemical_potential_less_that_with_no_outer_waters_kJ_per_mol": -106.9}, {"hydrogen_bonds_given_to_the_outer_waters": 12, "hydrogen_bonds_taken_from_them": 2, "ωB97M-V_charge_on_them_e": 1.0, "B3LYP-D4_bonds_to_the_centre_Å": {"H₂O": [1.906, 1.911, 1.916, 1.928, 1.935, 1.939]}, "ωB97M-V_chemical_potential_less_that_with_no_outer_waters_kJ_per_mol": -105.2}, {"hydrogen_bonds_given_to_the_outer_waters": 12, "hydrogen_bonds_taken_from_them": 0, "ωB97M-V_charge_on_them_e": 1.06, "B3LYP-D4_bonds_to_the_centre_Å": {"H₂O": [1.906, 1.91, 1.916, 1.918, 1.925, 1.927]}, "ωB97M-V_chemical_potential_less_that_with_no_outer_waters_kJ_per_mol": -120.7}]}, {"species": "F⁻", "spin": "singlet", "ωB97M-V_most_negative_donor's_charge_e": -1.0, "ωB97M-V_levels_eV": {"highest filled": -10.196, "lowest empty": 3.901}, "ωB97M-V_dipole_D": 0.0, "ωB97M-V_SMD_solvation_energy_kJ_per_mol": -358.7, "CCSD_T1_diagnostic": 0.0207, "B3LYP-D4_zero_point_energy_kJ_per_mol": 0.0, "symmetry_number": 1, "its_clusters_with_outer_waters": [{"hydrogen_bonds_given_to_the_outer_waters": 0, "hydrogen_bonds_taken_from_them": 5, "ωB97M-V_charge_on_them_e": -0.36, "ωB97M-V_chemical_potential_less_that_with_no_outer_waters_kJ_per_mol": -73.5}, {"hydrogen_bonds_given_to_the_outer_waters": 0, "hydrogen_bonds_taken_from_them": 4, "ωB97M-V_charge_on_them_e": -0.35, "ωB97M-V_chemical_potential_less_that_with_no_outer_waters_kJ_per_mol": -68.4}, {"hydrogen_bonds_given_to_the_outer_waters": 0, "hydrogen_bonds_taken_from_them": 4, "ωB97M-V_charge_on_them_e": -0.33, "ωB97M-V_chemical_potential_less_that_with_no_outer_waters_kJ_per_mol": -70.5}]}, {"species": "[CoF(H₂O)₅]²⁺", "spin": "singlet", "spins_tried": ["singlet", "quintet"], "coordination_number": 6, "shape": "octahedral", "opposite_each_other": ["F and H₂O", "H₂O and H₂O", "H₂O and H₂O"], "bonds_to_the_centre": [{"donor": "F", "B3LYP-D4_lengths_Å": [1.807], "ωB97M-V_bond_orders": [0.47]}, {"donor": "H₂O", "B3LYP-D4_lengths_Å": [1.914, 1.916, 1.918, 1.922, 1.939], "ωB97M-V_bond_orders": [0.35, 0.36, 0.35, 0.35, 0.3]}], "ωB97M-V_charges_e": {"Co": 1.55, "F": -0.66, "H₂O, on average": 0.22}, "most_positive_proton": {"on": "O", "ωB97M-V_charge_e": 0.456, "B3LYP-D4_bond_length_Å": 0.976}, "ωB97M-V_levels_eV": {"highest filled": -12.434, "lowest empty": -1.169}, "ωB97M-V_dipole_D": 7.07, "ωB97M-V_SMD_solvation_energy_kJ_per_mol": -1010.8, "CCSD_T1_diagnostic": 0.0258, "B3LYP-D4_zero_point_energy_kJ_per_mol": 350.0, "symmetry_number": 4, "searched": {"relaxations by the learned potential": 792, "constitutions ranked by DFT": 19, "forms that DFT began to relax": 22}, "other_forms": [{"form": "[CoF(H₂O)₅]²⁺", "spin": "quintet", "shape": "octahedral", "donors": {"F": 1, "H₂O": 5}, "free_energy_above_it_with_no_outer_waters_kJ_per_mol": {"ωB97M-V": 19.2, "PBE0-D3(BJ)": -20.4, "r²SCAN-D4": 12.9, "LC-ωPBE-D3(BJ)": 13.5}}], "B3LYP-D4_harmonic_wavenumbers_cm⁻¹": "56i 105 150 166 188 201 207 213 215 234 246 266 273 303 432 439 466 501 506 580 632 658 673 682 733 804 817 822 841 923 1571 1577 1581 1600 1607 3681 3685 3689 3693 3701 3750 3758 3759 3762 3770", "B3LYP-D4_atoms_Å": "Co 0.000 0.000 0.000; F 1.203 -0.176 -1.337; O -1.242 0.200 1.475; O -0.866 -1.655 -0.451; O 1.159 -1.001 1.154; O -1.192 0.887 -1.207; O 0.854 1.631 0.530; H -0.282 -2.425 -0.324; H 2.057 -1.061 0.776; H 0.293 2.423 0.423; H -2.041 -0.348 1.366; H -1.655 1.658 -0.828; H 1.258 -0.598 2.037; H -1.158 -1.687 -1.382; H -0.711 1.214 -1.991; H -1.557 1.111 1.624; H 1.638 1.781 -0.032", "its_clusters_with_outer_waters": [{"hydrogen_bonds_given_to_the_outer_waters": 9, "hydrogen_bonds_taken_from_them": 3, "ωB97M-V_charge_on_them_e": 0.73, "B3LYP-D4_bonds_to_the_centre_Å": {"F": [1.859], "H₂O": [1.907, 1.915, 1.919, 1.92, 1.926]}, "ωB97M-V_chemical_potential_less_that_with_no_outer_waters_kJ_per_mol": -88.4}], "the_first_cluster's_B3LYP-D4_atoms_Å": "Co 0.000 0.000 0.000; F 1.142 -0.454 -1.394; O -1.277 0.438 1.358; O -0.773 -1.756 -0.009; O 1.260 -0.615 1.311; O -1.270 0.587 -1.323; O 0.759 1.740 0.178; H -0.098 -2.498 0.087; H 2.166 -0.777 0.921; H 0.278 2.497 -0.260; H -1.514 -0.362 1.856; H -1.960 1.185 -0.928; H 1.431 0.067 2.025; H -1.283 -1.934 -0.848; H -0.836 1.141 -2.052; H -1.008 1.148 2.039; H 1.728 1.769 -0.078; O 1.885 1.196 3.180; H 2.272 0.854 4.001; H 2.541 1.850 2.813; O -0.263 2.194 -3.141; H -0.304 2.968 -2.542; H 0.696 1.984 -3.218; O 3.754 -0.901 0.364; H 3.662 -1.598 -0.326; H 4.426 -1.212 0.990; O 0.923 -3.768 0.178; H 1.321 -3.833 1.060; H 1.659 -3.493 -0.420; O 2.366 1.308 -2.980; H 2.810 0.904 -3.741; H 1.961 0.564 -2.475; O -3.004 2.439 -0.380; H -3.802 2.628 -0.900; H -3.312 2.318 0.533; O -2.244 -1.912 -2.236; H -2.103 -0.946 -2.282; H -1.802 -2.270 -3.022; O -0.634 3.758 -0.868; H -1.552 3.488 -0.638; H -0.504 4.647 -0.505; O 2.725 -2.577 -1.507; H 3.000 -2.864 -2.391; H 2.098 -1.827 -1.635; O 3.598 2.959 2.059; H 3.569 2.696 1.113; H 3.246 3.862 2.084; O 3.356 1.735 -0.412; H 3.605 0.810 -0.180; H 3.281 1.744 -1.390; O -0.627 2.188 3.138; H -0.619 3.085 2.768; H 0.325 1.942 3.257"}], "run_times": ["a search by a learned potential (OrbMol-v2, with a cheap continuum), with single points by B3LYP-D4 in C-PCM water in PySCF, 7 runs (3 to 22 atoms): 18 to 264 s each on 8 vCPUs (AMD EPYC, Intel Xeon).", "relaxation of the likeliest forms by B3LYP-D4 in C-PCM water, in PySCF, 7 runs (17 to 22 atoms): 275 to 1,758 s each on 8 vCPUs (AMD EPYC, Intel Xeon).", "a search by a learned potential (OrbMol-v2, with a cheap continuum), with single points and forces by B3LYP-D4 in C-PCM water in PySCF, 4 runs (17 to 22 atoms): 134 to 207 s each on 8 vCPUs (AMD EPYC, Intel Xeon).", "relaxation of the likeliest forms by B3LYP-D4 in C-PCM water, in PySCF (3 atoms): 17 s on 4 vCPUs (AMD EPYC).", "vibrations by B3LYP-D4 in C-PCM water, in PySCF (3 atoms): 5 s on 4 vCPUs (AMD EPYC).", "def2-TZVPD single points in PySCF, in four functionals in SMD water, and in ωB97M-V also in C-PCM and a vacuum, 19 runs (1 to 22 atoms): 8 to 911 s each on 4 vCPUs (AMD EPYC, Intel Xeon).", "vibrations by B3LYP-D4 in C-PCM water, in PySCF, 4 runs (17 to 19 atoms): 233 to 339 s each on 16 vCPUs (AMD EPYC, Intel Xeon).", "a search of outer waters by a learned potential (OrbMol-v2, with a cheap continuum), 7 runs (37 to 55 atoms): 409 to 1,279 s each on 32 vCPUs (AMD EPYC).", "relaxation with outer waters by B3LYP-D4 in C-PCM water, in PySCF, 7 runs (37 to 55 atoms): 219 to 1,268 s each on 16 vCPUs (AMD EPYC, Intel Xeon).", "vibrations with outer waters by B3LYP-D4 in C-PCM water, in PySCF, 11 runs (37 to 55 atoms): 590 to 2,564 s each on 32 vCPUs (AMD EPYC, Intel Xeon).", "def2-TZVPD single points in PySCF, in three functionals in SMD water, 4 runs (53 to 55 atoms): 1,227 to 1,646 s each on 16 vCPUs (AMD EPYC).", "single point by B3LYP-D4 in C-PCM water, in PySCF (1 atoms): 10 s on 4 vCPUs (AMD EPYC).", "def2-TZVPD single points in PySCF, in three functionals in SMD water, 3 runs (37 atoms): 510 to 528 s each on 8 vCPUs (AMD EPYC).", "a search by a learned potential (OrbMol-v2, with a cheap continuum and a closed-shell stand-in for the centre), with single points and forces by B3LYP-D4 in C-PCM water in PySCF (17 atoms): 244 s on 8 vCPUs (Intel Xeon)."]}